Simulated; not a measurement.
{"formula": "PaPdGeH", "space_group": "P3m1", "property": "relaxed structure and formation energy", "method": {"name": "r²SCAN", "program": "dft", "known_error": "On compounds of Pa to Cm in our tests, with or without rVV10, it missed over 50 measured formation enthalpies by 0.07 to 0.08 eV per atom and 147 volumes by 2.2% on average. Its competing phases and elements may have used any of our builds. Put on one zero, their energies agreed within 0.13 meV per atom in nine of ten, but about one magnetic run in fifty ended in another state."}, "notes": ["A learned potential took the relaxation's first steps, and DFT finished it. No distortion of lower symmetry was looked for, except any that an order of spins or orbitals brings, so the crystal may be unstable against one.", "The values with spin–orbit coupling rest on a further run, with no atom moved. All the others leave it out. With Pa to Cm we haven't tested the coupling's effect on the formation energy against measurement, and it can differ much between functionals and between programs.", "The hull is built from a list of measured and predicted phases of these elements, in the same method. Most of those were relaxed by a learned potential and then loosely by DFT, which in a few left the potential's cell as it was.", "In our tests the cohesive energies of 22 transition metals missed by 0.4 eV per atom on average, and a compound carries its elements' errors in proportion.", "In our tests the cohesive energies of Th to Cm missed by up to 1 eV per atom.", "The formation energy leaves out zero-point energy, which matters with so much hydrogen.", "Our list of phases has no other structure of this formula, so none was compared.", "Few compounds of Pa have been made, so a missing competing phase is likelier than usual.", "Protactinium has no stable isotope, so this crystal is radioactive.", "Its two gaps alone don't show whether spin–orbit coupling has inverted the bands."], "caution": "Some of these results are doubtful; see the notes after them.", "values": {"formation_energy_eV_per_atom": -0.625, "energy_above_hull_meV_per_atom": 0, "cohesive_energy_eV_per_atom": 4.8, "band_gap_eV": 0.21, "gap_is_direct": false, "least_direct_gap_eV": 0.39, "density_g_per_cm3": 10.93, "volume_Å3_per_atom": 15.61, "magnetic_order": "none", "formation_energy_with_spin_orbit_eV_per_atom": -0.638, "band_gap_with_spin_orbit_eV": 0.12, "least_direct_gap_with_spin_orbit_eV": 0.22, "dimensions_of_bonding": 3, "is_polar": true, "nearest_neighbours_Å": {"Pd–H": 1.77, "Pa–H": 2.45, "Pd–Ge": 2.49}, "neighbours": {"Pa": "3 H at 2.45 Å, 6 Pd (3 at 3.01 and 3 at 3.33 Å) and 6 Ge (3 at 3.03 and 3 at 3.30 Å)", "Pd": "2 H at 1.77 and 2.23 Å (180° apart), 3 Ge at 2.49 Å and 6 Pa (3 at 3.01 and 3 at 3.33 Å)", "Ge": "3 Pd at 2.49 Å and 6 Pa (3 at 3.03 and 3 at 3.30 Å)", "H": "2 Pd at 1.77 and 2.23 Å and 3 Pa at 2.45 Å [HPd₂Pa₃ trigonal bipyramid]"}, "lowest_mixture_of_other_formulas": [{"formula": "Pa3Pd4Ge4", "space_group": "Immm", "share_of_atoms": 0.642, "formation_energy_eV_per_atom": -0.701, "structure_is_from": "Alexandria"}, {"formula": "Pa4H15", "space_group": "I-43d", "share_of_atoms": 0.317, "formation_energy_eV_per_atom": -0.402, "structure_is_by_analogy": true}, {"formula": "PaPd2Ge2", "space_group": "I4/mmm", "share_of_atoms": 0.042, "formation_energy_eV_per_atom": -0.631, "structure_is_by_analogy": true}], "energy_above_that_mixture_meV_per_atom": -21}, "structure": {"cell": {"a": 4.244, "c": 4.003}, "sites": [["Pa", "1a", 0, 0, 0], ["Pd", "1b", "1/3", "2/3", 0.4371], ["Ge", "1c", "2/3", "1/3", 0.5531], ["H", "1b", "1/3", "2/3", 0.9953]], "relaxed_in": "r²SCAN", "before_relaxation": {"source": "a calculated one from the Alexandria database", "space_group": "P3m1", "cell": {"a": 4.272, "c": 3.986}, "sites": [["Pa", "1a", 0, 0, 0], ["Pd", "1b", "1/3", "2/3", 0.4355], ["Ge", "1c", "2/3", "1/3", 0.5479], ["H", "1b", "1/3", "2/3", 0.9835]]}}, "notes_on_the_results": {"notes": ["With a gap as narrow as this crystal's, r²SCAN can put the wrong valley lowest, as it does in Ge.", "Through its 3 H, Pa shares corners with 6 Pa (Pa–H–Pa 120°). That count leaves out Pd and Ge.", "The formation energy is relative to tetragonal Pa, fcc Pd (ferromagnetic in r²SCAN, unlike the real metal; the moments lower that metal by about 10 meV per Pd atom), diamond Ge and H₂ molecules.", "No lower state came from starting with parallel or opposed spins.", "The band gap is indirect, from M to a point near k = (0, 0.11, 0.13). The least direct gap lies at a point near k = (0.34, 0, 0.06). Here k is in the reciprocal axes of the conventional cell.", "In r²SCAN, a gap as narrow as this crystal's is often half the real one, or less."]}, "run_times": {"relaxation_and_ground_state": ["The learned potential PET-MAD, first guess at the structure, which DFT may not use (4 atoms): 14 s on 4 vCPUs (AMD EPYC).", "r²SCAN single point, 12 runs: from 7 s (4 atoms, 180 k-points, light settings) to 37 s (8 atoms, 108 k-points, spin-polarised, light settings) on 4 vCPUs (Intel Xeon), summing to 2.8 min.", "r²SCAN single point (16 atoms, 72 k-points, spin-polarised, light settings): 19 s on 16 vCPUs (Intel Xeon).", "r²SCAN relaxation (4 atoms, 750 k-points, 8 steps): 39 s on 4 vCPUs (Intel Xeon).", "r²SCAN single point with band energies, 3 runs (4 atoms, 486 k-points): from 13 s (bands at 30 k-points) to 25 s (bands at 264 k-points) on 4 vCPUs (Intel Xeon), summing to 58 s.", "r²SCAN+SOC single point with band energies, 2 runs (4 atoms, 180 k-points): 14 s (with a search for the band edges over many further k-points) and 23 s (bands at 12 k-points) on 4 vCPUs (Intel Xeon).", "Together these used 26 vCPU-minutes."]}}